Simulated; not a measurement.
{"formula": "Ti4CO", "space_group": "I4_1md", "property": "orbital make-up of the electronic states", "method": {"name": "r²SCAN, with Löwdin's projections of the states", "program": "our DFT code", "known_error": "In our tests on 61 crystals, our DFT code and VASP agreed within 0.05 eV on a centre and 1 point on a share nine times in ten, but another choice of orbitals often changes a share by 10 to 60% of itself, and typically moves a centre by 0.1 eV, or by 0.3 for an early metal's d and 0.7 for a metal's p."}, "notes": ["Our DFT code projects the states on free atoms' orbitals, made orthogonal by Löwdin's method, and our own script averages over energy, so counts and shares are approximate.", "A shell's centre is the mean energy of the middle 80% of its filled states, over all its element's atoms, and its marks are the means around their 10% and 90% points. Its count includes its share of the bonds, so a formally empty shell has one too.", "What a shell has below the lowest energy that is counted, as in the 2s bands of N, O and F, is left out, so its count can be short.", "Energies are from the Fermi level, and states are counted down to −12 eV. A shell may have gaps between its marks, so its centre is a mean and needn't be a level. Weight in a distant band can pull a mark far out, and the centre too.", "Densities of states are of both spins, and are converged to about 5%, except beside narrow peaks and in dips. Those at the Fermi level are averaged over about 0.1 eV, so beside a steep edge they take in its tail.", "The rest of the states lies in shells that aren't named, such as most elements' outer s, or in no orbital, as between the atoms. Most metals' empty p shells aren't projected on, so their neighbours' counts and shares take in part of that weight."], "values": {"filled_shells": {"Ti 3d": {"electrons_per_atom": 2.8, "centre_eV": -1.95, "lower_mark_eV": -6.4, "upper_mark_eV": -0.4}, "C 2p": {"electrons_per_atom": 3.4, "centre_eV": -3.86, "lower_mark_eV": -4.6, "upper_mark_eV": -2.6}, "O 2p": {"electrons_per_atom": 4.9, "centre_eV": -7.7, "lower_mark_eV": -8.2, "upper_mark_eV": -6.8}}, "states_at_the_fermi_level_per_eV_per_atom": 0.35, "mean_states_per_eV_per_atom_in_ranges_from_the_fermi_level": {"−1.5 to 0 eV": 0.75, "−0.3 to 0 eV": 0.39, "0 to 0.3 eV": 0.51, "0 to 1.5 eV": 0.71}, "shares_at_the_fermi_level_percent": {"Ti 3d": 92, "C 2p": 2, "O 2p": 1, "the rest": 5}, "states_at_the_fermi_level_per_eV_per_atom_of_its_element": {"Ti 3d": 0.48, "C 2p": 0.047, "O 2p": 0.024}}, "structure": {"cell": {"a": 7.035, "c": 6.112}, "sites": [["Ti", "8b", 0, 0.203, 0], ["Ti", "8b", 0, 0.2043, 0.4949], ["C", "4a", 0, 0, 0.7427], ["O", "4a", 0, 0, 0.2525]], "relaxed_in": "r²SCAN", "starting_structure": "a calculated one from the Open Quantum Materials Database"}, "ground_state": {"method": "r²SCAN", "program": "our DFT code", "energy_above_hull_meV_per_atom": 2, "magnetic_order": "none"}, "notes_on_the_results": {"notes": ["Within 1.5 eV of the Fermi level the density of states, per eV and atom and averaged over about 0.1 eV, is highest (1.42) at −1.25 eV. It stays above half of that from −1.78 to −0.93 eV. Within 1.5 eV of the Fermi level it is lowest (0.30) at −0.10 eV."]}, "run_times": {"this_property": ["Our DFT code, r²SCAN single point with density of states (12 atoms, 8×8×8 k-mesh, 14×14×14 k-mesh for the density of states): 44 s on 16 vCPUs (Intel Xeon)."]}}